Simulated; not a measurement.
{"formula": "NiSc2TiO6", "space_group": "R3", "property": "magnetic ordering temperature, exchange couplings and magnons", "method": {"name": "r²SCAN+U (U = 2.4 eV on Ni and 1.4 eV on Ti) fit to collinear orders' energies, with a classical Monte Carlo", "program": "The DFT code and UppASD 6.0.2", "known_error": "On oxides and fluorides with a U it was mostly too low, and came within a quarter of the measured ordering temperature for 7 of 9 in our first test but only 1 of 11 in a second, where it gave 0.1 to 2 times the measured one, and it was far too high for a ferromagnetic iodide."}, "notes": ["The couplings are from the energies of collinear orders, with the relaxed crystal held. 18 runs were made, in cells of up to 40 atoms. The k-meshes have 24 to 49 points.", "The magnons are from linear spin-wave theory without anisotropy.", "The Curie–Weiss temperature is much rougher than an ordering temperature, and can have the wrong sign where couplings compete.", "A coupling's neighbours are the number of such pairs that an atom of its first site has, on average.", "With the same couplings, quantum spins S would have mean-field and Curie–Weiss temperatures (S + 1)/S times as large as these classical ones.", "With a U the couplings and magnons may still be too strong. Classical spins order too low, which can hide that in the temperature.", "The remaining notes are on the crystal's structure and ground state.", "In our tests on oxides of divalent Mn or Ni, the gap in r²SCAN with a U was mostly too narrow, by up to 1.8 eV.", "r²SCAN+U can choose the wrong magnetic order, or give one to a crystal that really has none."], "structure": {"cell": {"a": 5.196, "c": 13.939}, "sites": [["Ni", "3a", 0, 0, 0], ["Sc", "3a", 0, 0, 0.2104], ["Sc", "3a", 0, 0, 0.7069], ["Ti", "3a", 0, 0, 0.4992], ["O", "9b", 0.0084, 0.371, 0.7697], ["O", "9b", 0.0099, 0.7124, 0.599]], "relaxed_in": "r²SCAN+U (U = 2.4 eV on Ni and 1.4 eV on Ti)", "starting_structure": "a calculated one from the Alexandria database"}, "values": {"neel_temperature_K": 3.6, "mean_field_temperature_K": 4.3, "curie_weiss_temperature_K": -0.43, "model_keeps_the_order": true, "magnon_bandwidth_meV": 1.4, "fastest_magnon_speed_km_per_s": 0.45, "mean_spins_with_what_they_induce_μB": {"Ni": 2.0}, "chief_couplings": [{"pair": "Ni–Ni", "distance_Å": 5.2, "neighbours": 6, "spins": "parallel", "J_meV": 0.08}, {"pair": "Ni–Ni", "distance_Å": 5.53, "neighbours": 6, "spins": "opposed", "J_meV": -0.04}, {"pair": "Ni–Ni", "distance_Å": 7.59, "neighbours": 6, "spins": "opposed", "J_meV": -0.06}, {"pair": "Ni–Ni", "distance_Å": 9.2, "neighbours": 6, "spins": "opposed", "J_meV": 0.0}]}, "ground_state": {"method": "r²SCAN+U", "program": "dft", "energy_above_hull_meV_per_atom": 24, "magnetic_order": "antiferromagnetic"}, "notes_on_the_results": {"notes": ["They are fitted to E = −Σ J e·e over pairs of unit vectors, so a positive J favours parallel spins. There are 6 couplings, out to 9.2 Å, which take in those of longer bonds. Of the couplings, 2 are too small to tell from none, and taken as none. The fit misses the energies by 0.00 meV per spin, where those energies span 0.78 meV per spin.", "All of one atom's couplings add up to: Ni +1.11 meV. In such a sum each counts as positive where it favours this order. In the model, parallel spins lie 0.61 meV per spin above this order, with the structure held.", "In the model this order is stable against every small turn, so no spiral, canting or other order lies lower."]}, "run_times": {"this_property": ["r²SCAN+U single point, 2 runs (20 atoms, 49 k-points, spin-polarised): 21 to 25 s each on 4 vCPUs (AMD EPYC).", "r²SCAN+U single point, 16 runs (spin-polarised): from 15 s (20 atoms, 48 k-points) to 40 s (40 atoms, 24 k-points) on 16 vCPUs (AMD EPYC), summing to 7.0 min.", "UppASD, classical Heisenberg Monte Carlo temperature scan with the model's ground state and spin waves (2 spins and 24 couplings per cell, supercells of some thousands of spins): 18 s on 16 vCPUs (AMD EPYC).", "Together these used 2.0 vCPU-hours."]}}